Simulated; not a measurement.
{"formula": "Mn3Ir", "space_group": "Pm-3m", "property": "pair of antisites", "of": {"defect": "Ir and Mn on each other's sites", "charge": 0}, "method": {"name": "r²SCAN supercell, relaxed in a fixed cell", "program": "dft", "known_error": "It wasn't checked against measurement; in seven tests a larger cell changed it by up to 0.34 eV, and may change it by more where the two atoms aren't neighbours or leave their sites."}, "notes": ["Two nearby atoms of unlike elements, from among Ir and Mn, were exchanged in a ferrimagnetic supercell of 64 atoms that repeats every 10.7 Å, and all atoms were relaxed in the fixed cell.", "The values leave out spin–orbit coupling.", "The remaining notes are on the crystal's structure and ground state.", "r²SCAN can give a metal moments that are too large, or that the real one lacks, and can choose the wrong order.", "r²SCAN's large moments on Mn made several metals' volumes over 5% too large in our tests."], "caution": "The crystal's structure or ground state is in some doubt; see the notes after the results.", "values": {"energy_to_exchange_two_nearby_atoms_eV": 0.89}, "structure": {"cell": {"a": 3.817}, "sites": [["Mn", "3c", 0, 0.5, 0.5], ["Ir", "1a", 0, 0, 0]], "relaxed_in": "r²SCAN", "starting_structure": "a calculated one from the Alexandria database"}, "ground_state": {"method": "r²SCAN", "program": "dft", "energy_above_hull_meV_per_atom": 0, "magnetic_order": "ferrimagnetic"}, "notes_on_the_results": {"notes": ["The cheapest pair is Ir–Mn (2.68 Å), whose exchange takes 0.89 eV.", "The mean distance to the atoms that were nearest to each site goes from 2.70 to 2.71 Å with Mn on Ir's site and from 2.70 to 2.69 Å with Ir on Mn's site.", "The exchanged atoms' moments: Mn +3.5 μB, against +3.6 on its own site. Each is counted in a sphere whose size follows the atom's shortest bond, so part of a change can come from that.", "A learned potential (PET-OMat) gave DFT its first guesses, and found no other low minimum by pushing the atoms around this pair, leaving aside any in which it goes back. Also relaxed: Ir–Mn (2.73 Å), 0.71 eV higher.", "The remaining notes are on the crystal's structure and ground state.", "A non-collinear magnetic order, of which none was calculated, is likely to be lower.", "In its magnetic order, a distortion strains the crystal by up to 2.3%, which is averaged out in the structure that is given."]}, "run_times": {"this_property": ["The learned potential PET-OMat, relaxations of a supercell with an antisite pair (64 atoms, 2 defect positions): 22 s on 16 vCPUs (Intel Xeon).", "r²SCAN relaxation in a fixed cell, 3 runs (64 atoms, 16 k-points, spin-polarised, 4 steps): 13 to 24 min each on 16 vCPUs, summing to 57 min.", "r²SCAN single point, 6 runs (64 atoms, 16 k-points, spin-polarised): 3.6 to 7.8 min each on 16 vCPUs, summing to 32 min.", "r²SCAN single point, 2 runs (4 atoms, spin-polarised): 8 s (256 k-points) and 45 s (3,072 k-points) on 4 vCPUs (AMD EPYC).", "r²SCAN single point (64 atoms, 192 k-points, spin-polarised): 99 min on 32 vCPUs (AMD EPYC).", "Together these used 77 vCPU-hours.", "Its runs, timed or not, include those on the perfect crystal."]}}